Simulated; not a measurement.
{"formula": "MgSiO3", "space_group": "C2/c", "property": "point defect", "of": {"defect": "Cl on O's site", "site": ["O", "8f", 0.1222, 0.2521, 0.1579]}, "method": {"name": "HSE06 supercell at one k-point, with the atoms held where r²SCAN left them after a search in PBEsol, and corrected for its size", "program": "VASP 6.6.1, with our DFT code for the band gap and the permittivities, and pydefect 0.10.1 for the correction", "known_error": "Twenty donors' levels were 0.13 eV from measured ones on average, but the eight deeper than 0.1 eV were 0.3 off and the worst 1.2."}, "notes": ["Only the nearest neighbours are listed, so longer bonds may be left out.", "The remaining notes are on the crystal's structure and ground state.", "The gap in r²SCAN is typically 20 to 30% too narrow, by our tests."], "caution": "Some of these results are doubtful; see the notes after them.", "values": {"host_band_gap_eV": 6.58, "stable_charges": [1, -1], "transition_levels": [{"charges": "+1/-1", "above_valence_band_eV": 5.32, "below_conduction_band_eV": 1.26}]}, "structure": {"cell": {"a": 10.064, "b": 8.719, "c": 5.309, "beta": 112.5}, "sites": [["Mg", "4e", 0, 0.0976, 0.25], ["Mg", "4e", 0, 0.7378, 0.25], ["Si", "8f", 0.2081, 0.4097, 0.2039], ["O", "8f", 0.1183, 0.0931, 0.6647], ["O", "8f", 0.1222, 0.2521, 0.1579], ["O", "8f", 0.1513, 0.4709, 0.8827]], "relaxed_in": "r²SCAN", "starting_structure": "a calculated one from the Materials Project"}, "ground_state": {"method": "r²SCAN", "program": "our DFT code", "energy_above_hull_meV_per_atom": 7, "magnetic_order": "none"}, "notes_on_the_results": {"notes": ["Charges from +1 to −1 were calculated, in a supercell of 80 atoms whose images lie 10.1 Å apart. There, at one mean-value k-point, away from Γ, VASP relaxed 13 defect structures with PBEsol, and then, with r²SCAN, the best at each charge that the defect held. A relaxation stops, often at its first step in the second functional, once it is predicted to gain under 4 meV more in the first or 8 meV in the second, and that gain is counted. One that runs out of steps may have up to 50 meV left. The size correction (after Kumagai and Oba) uses a static permittivity of 6.0 to 7.0 by axis. Of three sites it is on the one that is lowest at a charge of +1, by 0.52 and 0.70 eV in PBEsol. Its other charges were started only there, and on another site its levels may differ.", "VASP then ran HSE06 on three of the defect's structures and on the perfect cell, with the atoms held. Those are the states that were stable in r²SCAN or might become so, and the hybrid hasn't tested any other charge. The valence-band top is the perfect cell's highest level, moved by r²SCAN's step from its k-point to the true top, and the gap of 6.6 eV is HSE06's by our DFT code.", "As the Fermi level rises through the gap, the defect's charge goes from +1 to −1. (+1/−1) lies 5.32 eV above the valence-band top and 1.26 eV below the conduction-band bottom. It takes more than one electron at once (negative U), and there the charge 0 lies 0.17 eV higher.", "Counting from the valence-band top, the study from r²SCAN's energies, in the same gap, has (+1/−1) at 5.32 eV.", "At a charge of +1, it has 1 Si at 2.06 Å and 2 Mg at 2.38 to 2.52 Å, where O had 1 Si at 1.59 Å and 2 Mg at 2.01 to 2.04 Å, and lies 0.4 Å off the site. At a charge of −1, it has 2 Mg at 2.28 to 2.49 Å, 1 Si at 2.57 Å and 1 O at 2.70 Å, where O had 1 Si at 1.59 Å, 2 Mg at 2.01 to 2.04 Å and 1 O at 2.49 Å, and lies 0.4 Å off the site, and one Si atom has moved 1.0 Å away from the defect's site.", "HSE06 often makes so wide a gap too narrow, by a few tenths of an eV or, in the widest, by over 2 eV, so levels may lie further from one edge or both than is given, and one just inside the true gap may be missed.", "The remaining notes are on the crystal's structure and ground state.", "The crystal lies 7 meV per atom above another structure of this formula, a measured one (COD 1548551) in space group P2_1/c."]}, "run_times": {"this_property": ["Our DFT code, r²SCAN single point (20 atoms, 45 k-points): 10 s on 4 vCPUs (AMD EPYC 7R43).", "Our DFT code, HSE06 single point with band energies (20 atoms, 30 k-points, bands at 1 k-point): 41 s on 16 vCPUs (AMD EPYC).", "Our DFT code, r²SCAN single point with band energies (20 atoms, 100 k-points, bands at 4 k-points): 12 s on 4 vCPUs (AMD EPYC).", "Our DFT code, r²SCAN DFPT Γ-point phonons, permittivity and Born charges with their ground state (20 atoms, 45 k-points, further k-points of its own for the field's response): 2.0 min on 4 vCPUs (Intel Xeon Platinum 8488C).", "pydefect, finite-size charge corrections, 14 runs: 2 to 3 s each on 4 vCPUs, summing to 36 s.", "Its runs, timed or not, include those on the perfect crystal, and the semilocal search for the defect's structures."]}}